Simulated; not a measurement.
{"formula": "Rb2KRhH6", "space_group": "Fm-3m", "property": "band gap under pressure", "method": {"name": "r²SCAN, from cells of slightly less and more volume with the shape and atoms relaxed, at 0 K", "program": "dft", "known_error": "In our tests of r²SCAN on nine mostly stiff crystals without moments, the gap's dE/d ln V was on average 1.0 eV from the measured one and its dE/dP 7 meV per GPa, though a soft crystal's error per GPa can be many times that."}, "notes": ["The remaining notes are on the crystal's structure and ground state.", "The gap in r²SCAN is typically 20 to 30% too narrow, by our tests."], "structure": {"cell": {"a": 8.55}, "sites": [["Rb", "8c", 0.25, 0.25, 0.25], ["K", "4a", 0, 0, 0], ["Rh", "4b", 0.5, 0.5, 0.5], ["H", "24e", 0.3047, 0, 0]], "relaxed_in": "r²SCAN", "starting_structure": "a calculated one from the Alexandria database"}, "values": {"gap_slope_with_pressure_meV_per_GPa": 92.2, "gap_slope_with_log_volume_eV": -2.44, "least_direct_gap_slope_with_log_volume_eV": -2.61, "hydrostatic_bulk_modulus_GPa": 26.5}, "ground_state": {"method": "r²SCAN", "program": "dft", "energy_above_hull_meV_per_atom": 0, "band_gap_eV": 3.28, "magnetic_order": "none"}, "notes_on_the_results": {"notes": ["With 2% less and more volume (steps of 0.02 in ln V), and the shape and atoms relaxed, the pressure changes by +0.55 and −0.51 GPa, which is a bulk modulus of 26.5 GPa.", "The r²SCAN gap changes by +49 meV when squeezed and by −49 meV when stretched, so dE/d ln V is −2.44 eV and dE/dP is 92.2 meV per GPa.", "The least direct gap changes by +52 meV when squeezed and by −52 meV when stretched, so its dE/d ln V is −2.61 eV and its dE/dP is 98.6 meV per GPa."]}, "run_times": {"this_property": ["r²SCAN relaxation in a fixed cell, 3 runs (10 atoms, 6×6×6 k-mesh, 3 steps): 11 to 15 s each on 4 vCPUs (Intel Xeon), summing to 38 s.", "r²SCAN single point with band energies, 3 runs (10 atoms, 4×4×4 k-mesh, bands at 22 k-points): 7 s each on 4 vCPUs (Intel Xeon), summing to 21 s.", "Together these used 3.9 vCPU-minutes."]}}